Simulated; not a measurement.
{"formula": "Ba2RuAuN", "space_group": "P4/mmm", "property": "relaxed structure and formation energy", "method": {"name": "r²SCAN+rVV10", "program": "our DFT code"}, "notes": ["A learned potential took the relaxation's first steps, and DFT finished it. No distortion of lower symmetry was looked for, except any that an order of spins or orbitals brings, so the crystal may be unstable against one.", "The values with spin–orbit coupling rest on a further run, with no atom moved. All the others leave it out. In our tests on six compounds, our DFT code and VASP differed by 0.01 eV per atom on average in the coupling's effect on the formation energy.", "The hull is built from a list of measured and predicted phases of these elements, in the same method. Most of those were relaxed by a learned potential and then loosely by DFT, which in a few left the potential's cell as it was.", "In our tests the cohesive energies of 22 transition metals missed by 0.4 eV per atom on average, and a compound carries its elements' errors in proportion.", "The states at the Fermi level are averaged over about 0.1 eV.", "The formation energy is relative to bcc Ba, hcp Ru, fcc Au and N₂ molecules.", "Our list of phases has no other structure of this formula, so none was compared."], "values": {"formation_energy_eV_per_atom": -0.59, "energy_above_hull_meV_per_atom": 51, "cohesive_energy_eV_per_atom": 4.54, "band_gap_eV": 0.0, "states_at_fermi_level_per_eV_per_atom": 0.39, "unenhanced_sommerfeld_coefficient_mJ_per_K2_per_mol_of_atoms": 0.92, "density_g_per_cm3": 7.93, "volume_Å3_per_atom": 24.56, "magnetic_order": "none", "formation_energy_with_spin_orbit_eV_per_atom": -0.579, "band_gap_with_spin_orbit_eV": 0.0, "states_at_fermi_level_with_spin_orbit_per_eV_per_atom": 0.39, "dimensions_of_bonding": 3, "is_polar": false, "nearest_neighbours_Å": {"Ru–N": 1.89, "Ba–N": 2.85, "Ba–Au": 3.42}, "neighbours": {"Ba": "2 N at 2.85 Å (180° apart), 4 Ru at 3.42 Å and 4 Au at 3.42 Å", "Ru": "2 N at 1.89 Å (180° apart) and 8 Ba at 3.42 Å", "Au": "8 Ba at 3.42 Å", "N": "2 Ru at 1.89 Å (180° apart) and 4 Ba at 2.85 Å [NRu₂Ba₄ octahedron]"}, "shortest_distances_of_other_pairs_Å": {"Ba–Ba": 3.78, "Ru–Ru": 3.78, "Au–Au": 3.78}, "lowest_mixture_of_other_formulas": [{"formula": "Ba3RuN3", "space_group": "P6_3/m", "share_of_atoms": 0.467, "formation_energy_eV_per_atom": -0.725, "structure_is_from": "the Materials Project"}, {"formula": "BaAu", "space_group": "Pnma", "share_of_atoms": 0.4, "formation_energy_eV_per_atom": -0.756, "structure_is_from": "the Materials Project"}, {"formula": "Ru", "share_of_atoms": 0.133}], "energy_above_that_mixture_meV_per_atom": 51}, "structure": {"cell": {"a": 5.701, "c": 3.779}, "sites": [["Ba", "2e", 0, 0.5, 0.5], ["Ru", "1a", 0, 0, 0], ["Au", "1c", 0.5, 0.5, 0], ["N", "1b", 0, 0, 0.5]], "relaxed_in": "r²SCAN+rVV10", "before_relaxation": {"source": "a calculated one from the Alexandria database", "space_group": "P4/mmm", "cell": {"a": 5.827, "c": 3.816}, "sites": [["Ba", "2e", 0, 0.5, 0.5], ["Ru", "1a", 0, 0, 0], ["Au", "1c", 0.5, 0.5, 0], ["N", "1b", 0, 0, 0.5]]}}, "notes_on_the_results": {"notes": ["No lower state came from starting with parallel or opposed spins."], "on_the_method": {"known_error": "On compounds with a large volume per atom in our tests, it missed measured formation enthalpies by 0.06 eV per atom and volumes by 1.7% on average. Its competing phases and elements may have used any of our builds. Put on one zero, their energies agreed within 0.13 meV per atom in nine of ten, but about one magnetic run in fifty ended in another state."}}, "run_times": {"relaxation_and_ground_state": ["The learned potential PET-MAD, first guess at the structure, which DFT may not use (5 atoms): 12 s on 4 vCPUs (AMD EPYC).", "Our DFT code, r²SCAN+rVV10 single point, 12 runs: from 6 s (5 atoms, 320 k-points, light settings) to 17 s (10 atoms, 126 k-points, spin-polarised, light settings) on 4 vCPUs (AMD EPYC), summing to 2.3 min.", "Our DFT code, r²SCAN+rVV10 single point (10 atoms, 160 k-points, spin-polarised, light settings): 11 s on 16 vCPUs (AMD EPYC).", "Our DFT code, r²SCAN+rVV10 relaxation (5 atoms, 300 k-points, 5 steps): 15 s on 4 vCPUs (AMD EPYC).", "Our DFT code, r²SCAN+rVV10 single point with band energies (5 atoms, 350 k-points, bands at 165 k-points): 14 s on 4 vCPUs (AMD EPYC).", "Our DFT code, r²SCAN+rVV10 single point with density of states (5 atoms, 200 k-points, 1,600-point k-mesh for the density of states): 13 s on 4 vCPUs (AMD EPYC).", "Our DFT code, r²SCAN+rVV10+SOC single point with density of states (5 atoms, 200 k-points, 1,600-point k-mesh for the density of states): 18 s on 16 vCPUs (AMD EPYC).", "Together these used 20 vCPU-minutes."]}}